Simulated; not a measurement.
{"formula": "CuZn", "space_group": "Pm-3m", "property": "sound speeds, the Debye temperature, and rough estimates of the thermal conductivity", "method": {"name": "Christoffel's equation for sound, starting from the crystal as relaxed in r²SCAN+D3", "program": "dft", "run_in": "r²SCAN+D3", "by_quantity": ["Debye temperature, longitudinal speed of sound, transverse speed of sound: r²SCAN+D3, from the elastic constants"], "in_general": "The elastic constants, from strained cells in the ground state's own method, give the speeds and the Debye temperature. Cahill's model gives the conductivity of a glass, and Slack's formula a rough one for the crystal, with no scattering calculated and the anharmonicity guessed from Poisson's ratio. In our test on 51 measured crystals, with r²SCAN's elastic constants, Slack's was typically off by a factor of 2.6, either way. The ground state's own program gives the stresses. Our own scripts fit the elastic constants to them, and apply the published formulas."}, "structure": {"cell": {"a": 2.896}, "sites": [["Cu", "1a", 0, 0, 0], ["Zn", "1b", 0.5, 0.5, 0.5]], "relaxed_in": "r²SCAN+D3", "starting_structure": "a measured one from the Crystallography Open Database"}, "values": {"longitudinal_sound_speed_of_a_polycrystal_in_km/s": 4.81, "shear_sound_speed_of_a_polycrystal_in_km/s": 2.23, "Debye_mean_of_the_sound_speeds_in_km/s": 2.26, "highest_sound_speed_in_any_direction_in_km/s": 5.72, "lowest_sound_speed_in_any_direction_in_km/s": 1.01, "acoustic_impedance_of_a_polycrystal_in_MRayl": 42.4, "Debye_temperature_from_the_elastic_constants_in_K": 293, "least_lattice_thermal_conductivity_at_300_K_by_Cahill's_model_in_W/(m_K)": 0.88, "lattice_thermal_conductivity_at_300_K_by_Slack's_formula_in_W/(m_K)": null}, "notes_on_the_results": {"notes": ["Sound, from the elastic constants by the DFT code's r²SCAN+D3: in a polycrystal 4.81 km/s lengthwise and 2.23 in shear, from a bulk modulus of 146 GPa, a shear modulus of 43.8 GPa and a density of 8.81 g/cm³. Its acoustic impedance is 42.4 MRayl.", "The three waves' speeds in km/s are 4.23, 3.48 and 3.48 along a. Over all directions they range from 1.01 to 5.72.", "Debye temperature: 293 K, from a mean speed of 2.26 km/s, which is over the single crystal's directions and weights the slowest waves most.", "Cahill's model gives 0.88 W/(m K) at 300 K for the conductivity that its lattice would have as a glass, which is roughly the least that it could have.", "In r²SCAN+D3 it is a metal, whose electrons carry and scatter heat, so Slack's estimate is left out."]}, "run_times": {"this_calculation": ["r²SCAN+D3 relaxation in a fixed cell for the elastic constants, 2 runs (2 atoms, 28×28×28 k-mesh, 1 step): 9 to 10 s each on 16 vCPUs (AMD EPYC)."]}}